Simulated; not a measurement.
{"formula": "BiMgCrO5", "space_group": "P2_1/c", "property": "orbital make-up of the electronic states", "method": {"name": "r²SCAN+U (U = 1 eV on Cr), with Löwdin's projections of the states", "program": "our DFT code", "known_error": "In our tests on eleven compounds of Cr to Ni, VASP's U, which acts on other orbitals than our DFT code's, gave the d states 1 to 9 points more of the valence edge, in one made the lowest empty state another band's, and moved the d states' centre up by up to 0.4 eV and the anion's p down by up to 0.6 in the five where those were compared, while another choice of orbitals often changes a share by 10 to 60% of itself."}, "notes": ["Our DFT code projects the states on free atoms' orbitals, made orthogonal by Löwdin's method, and our own script averages over energy, so counts and shares are approximate.", "A shell's centre is the mean energy of the middle 80% of its filled states, over all its element's atoms, and its marks are the means around their 10% and 90% points. Its count includes its share of the bonds, so a formally empty shell has one too.", "What a shell has below the lowest energy that is counted, as in the 2s bands of N, O and F, is left out, so its count can be short.", "Energies are from the valence-band top, and states are counted down to −12 eV, or −17 for Bi 6s. A shell may have gaps between its marks, so its centre is a mean and needn't be a level. Weight in a distant band can pull a mark far out, and the centre too.", "The U lowers the filled states of the shell that it acts on and raises the empty ones, so these figures depend on its size.", "The shares of the highest filled and the lowest empty state are means over any states that are degenerate with them. Those within 0.3 eV can differ, since a flatter band nearby can outweigh that state.", "The rest of the states lies in shells that aren't named, such as most elements' outer s, or in no orbital, as between the atoms. Most metals' empty p shells aren't projected on, so their neighbours' counts and shares take in part of that weight.", "These states are calculated without spin–orbit coupling, which would split Bi 6p.", "The remaining notes are on the crystal's structure and ground state.", "r²SCAN+U can choose the wrong magnetic order, or give one to a crystal that really has none."], "caution": "The crystal's structure or ground state is in some doubt; see the notes after the results.", "structure": {"cell": {"a": 5.289, "b": 11.605, "c": 7.787, "beta": 112.6}, "sites": [["Bi", "4e", 0.0654, 0.0967, 0.1795], ["Mg", "4e", 0.4509, 0.0795, 0.8246], ["Cr", "4e", 0.1905, 0.6486, 0.973], ["O", "4e", 0.1465, 0.1729, 0.6367], ["O", "4e", 0.2375, 0.0251, 0.9835], ["O", "4e", 0.2642, 0.5744, 0.1748], ["O", "4e", 0.295, 0.5681, 0.8282], ["O", "4e", 0.3189, 0.7145, 0.5158]], "relaxed_in": "r²SCAN+U (U = 1 eV on Cr)", "starting_structure": "a calculated one from the Materials Project"}, "values": {"filled_shells": {"Bi 6s": {"electrons_per_atom": 1.7, "centre_eV": -9.52, "lower_mark_eV": -11.2, "upper_mark_eV": -2.6}, "Bi 6p": {"electrons_per_atom": 1.3, "centre_eV": -4.95, "lower_mark_eV": -6.6, "upper_mark_eV": -2.4}, "Cr 3d": {"electrons_per_atom": 3.9, "centre_eV": -5.04, "lower_mark_eV": -6.4, "upper_mark_eV": -1.3}, "O 2p": {"electrons_per_atom": 5.0, "centre_eV": -4.18, "lower_mark_eV": -6.2, "upper_mark_eV": -2.5}}, "shares_within_0.3_eV_of_the_valence_band_top_percent": {"O 2p": 47, "Cr 3d": 44, "Bi 6p": 3, "Bi 6s": 1, "the rest": 5}, "shares_within_0.3_eV_of_the_conduction_band_bottom_percent": {"Cr 3d": 52, "O 2p": 39, "Bi 6p": 3, "the rest": 5}, "shares_of_the_highest_filled_state_percent": {"O 2p": 49, "Cr 3d": 43, "Bi 6p": 2, "Bi 6s": 1, "the rest": 4}, "shares_of_the_lowest_empty_state_percent": {"Cr 3d": 54, "O 2p": 36, "Bi 6p": 3, "the rest": 6}, "other_spins_edge_below_the_valence_band_top_eV": 1.91, "other_spins_edge_above_the_conduction_band_bottom_eV": 0.98, "top_and_bottom_have_opposite_spins": false}, "ground_state": {"method": "r²SCAN+U", "program": "our DFT code", "energy_above_hull_meV_per_atom": 54, "magnetic_order": "ferromagnetic"}, "notes_on_the_results": {"notes": ["The remaining notes are on the crystal's structure and ground state.", "The electrons with a U may settle in several states, and this is the lowest that a search found in this cell.", "The ground state's band edges weren't searched for again with spin–orbit coupling, so its gap with that may be too wide.", "In our tests on oxides of tetravalent or pentavalent Cr, so narrow a gap in r²SCAN with a U was typically a quarter of HSE06's. So it may be several times too narrow, though the only one that we could set against measurement was too wide."]}, "run_times": {"this_property": ["Our DFT code, r²SCAN+U single point with density of states (32 atoms, 72 k-points, 440-point k-mesh for the density of states, spin-polarised): 4.0 min on 16 vCPUs (AMD EPYC)."]}}